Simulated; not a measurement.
{"formula": "La2AuSn2", "space_group": "C2/m", "property": "magnetic ordering temperature, exchange couplings and magnons", "method": {"name": "r²SCAN linear response, with a classical Monte Carlo", "program": "The DFT code and UppASD 6.0.2"}, "notes": ["The spins are turned slightly, with all the electrons free to relax, and the energy is mapped on E = −Σ J e·e over pairs of unit vectors, so a positive J favours parallel spins.", "The model leaves out anisotropy, which can hold a collinear order against a small gain.", "The Curie–Weiss temperature is much rougher than an ordering temperature, and can have the wrong sign where couplings compete.", "A coupling's neighbours are the number of such pairs that an atom of its first site has, on average.", "An element's sites are numbered as they come in the structure.", "The values leave out spin–orbit coupling.", "The remaining notes are on the crystal's structure and ground state.", "r²SCAN can give a metal moments that are too large, or that the real one lacks, and can choose the wrong order."], "caution": "Some of these results are doubtful; see the notes after them.", "values": {"curie_temperature_K": null, "mean_field_temperature_K": 268, "curie_weiss_temperature_K": 266, "model_keeps_the_order": false, "magnon_bandwidth_meV": null, "mean_spins_with_what_they_induce_μB": {"La2": 0.82}, "chief_couplings": [{"pair": "La2–La2", "distance_Å": 3.84, "neighbours": 1, "J_meV": 10.0}, {"pair": "La2–La2", "distance_Å": 4.2, "neighbours": 2, "J_meV": 21.3}, {"pair": "La2–La2", "distance_Å": 4.77, "neighbours": 2, "J_meV": 2.3}, {"pair": "La2–La2", "distance_Å": 6.12, "neighbours": 2, "J_meV": 0.8}, {"pair": "La2–La2", "distance_Å": 6.28, "neighbours": 4, "J_meV": 2.8}, {"pair": "La2–La2", "distance_Å": 8.75, "neighbours": 1, "J_meV": 6.4}, {"pair": "La2–La2", "distance_Å": 9.96, "neighbours": 2, "J_meV": -1.7}, {"pair": "La2–La2", "distance_Å": 15.94, "neighbours": 4, "J_meV": -0.13}]}, "structure": {"cell": {"a": 11.612, "b": 4.766, "c": 11.561, "beta": 117.91}, "sites": [["La", "4i", 0.0101, 0, 0.3299], ["La", "4i", 0.1858, 0, 0.1079], ["Au", "4i", 0.277, 0, 0.66], ["Sn", "4i", 0.3537, 0, 0.4425], ["Sn", "4i", 0.4756, 0, 0.1169]], "relaxed_in": "r²SCAN", "starting_structure": "a calculated one from the Alexandria database"}, "ground_state": {"method": "r²SCAN", "program": "dft", "energy_above_hull_meV_per_atom": 36, "magnetic_order": "ferromagnetic", "kind_of_order_is_decided_in_this_method": false}, "notes_on_the_results": {"notes": ["No d or f shell in it has a moment of over 0.25 μB, so the model takes the atoms with the largest moments for its spins. Such moments needn't act as rigid spins, so its temperatures may be far off.", "In this calculation it is a metal. The moments on La1 (0.18 μB) and Sn2 (0.11 μB) count as induced, and not as spins. Induced moments are by Hirshfeld's partitioning.", "All of one atom's couplings add up to: La2 +68.9 meV. The model fades them out between 12 and 24 Å, and each sum is of the faded ones, though the chief couplings are given whole.", "Cooled in UppASD, the model ends in another collinear order, 0.22 meV per spin below this order. That gain is 0.6% of the cooled state's energy. In that state the La2–La2 pairs at 8.57 Å that are parallel in this order have a mean cosine of −1.00, and the La2–La2 pairs at 15.94 Å that are parallel in this order have a mean cosine of −1.00.", "In a classical Monte Carlo (UppASD) the cooled state orders at 101 K, against 268 K in mean field. Since that state isn't the collinear order that was calculated, only the mean-field figure, which is nearly the same for both, is given as a value. In two directions or three the order has next to no stiffness against a slow twist, since its couplings are weak there, or cancel. The Monte Carlo's figure then rests on what little holds the order together, and on the shape of the sample that was simulated, so it isn't given as a value. Whether and where the real crystal orders would also depend on quantum fluctuations and on the anisotropy, which is left out.", "The response is on a k-mesh of 450 points, with a smearing of 0.1 eV.", "A metal's distant couplings converge slowly. In our test on 142 metals of up to 16 atoms, by the force theorem, a k-mesh 1.5 times as fine, with the couplings faded out by 36 Å, changed the mean-field temperature by a median 1%. It changed those stiffnesses and magnon speeds that we would give as values by a median 3%, and one in ten by over 14%, and it reversed the order's stability against small turns in 9 of the metals.", "The remaining notes are on the crystal's structure and ground state.", "The magnetic order is undecided, since the lowest states are too close to rank with confidence."]}, "run_times": {"this_property": ["r²SCAN single point (10 atoms, 64 k-points, spin-polarised, light settings): 22 s on 4 vCPUs (AMD EPYC).", "r²SCAN single point with exchange couplings (10 atoms, 450 k-points, spin-polarised): 5.2 min on 16 vCPUs (Intel Xeon).", "UppASD, classical Heisenberg Monte Carlo temperature scan with the model's ground state (2 spins and 416 couplings per cell, supercells of some thousands of spins): 4.4 min on 2 vCPUs (Intel Xeon).", "Together these used 93 vCPU-minutes."]}}